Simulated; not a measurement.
{"formula": "KNaAuSb", "space_group": "Amm2", "property": "refractive index and optical absorption", "method": {"name": "r²SCAN+rVV10 by independent particles, moved to HSE06's gap, without excitons, local fields, phonons or spin–orbit coupling", "program": "dft", "known_error": "In our tests on 54 crystals with direct gaps over 1.2 eV, it missed the refractive index measured below the gap by 3% on average, while Abbe numbers were about a quarter too high, and absorption near the edge was often only half the measured."}, "notes": ["If p, d or f levels of Au and Sb form a band edge, spin–orbit coupling mixes them, which can brighten a weak or forbidden transition, though not one that parity forbids, and can shrink the spread between polarisations.", "Coordinates of k are in the reciprocal axes of the conventional cell.", "The remaining notes are on the crystal's structure and ground state.", "Without spin–orbit coupling, a narrow gap in r²SCAN+rVV10 of a compound of Sb, Te, Hg or Tl can be too wide as well as too narrow."], "caution": "Some of these results are doubtful; see the notes after them.", "values": {"refractive_index_at_long_wavelengths": 3.13, "electronic_permittivity": 9.77, "refractive_index_at_589_nm": 3.71, "refractive_index_at_589_nm_by_polarisation": {"along a": 3.33, "along b": 3.21, "along c": 4.8}, "birefringence_at_long_wavelengths": 0.863, "birefringence_at_589_nm": 1.588, "abbe_number": null, "onset_of_direct_absorption_at_1_per_μm_eV": 1.39, "onset_above_band_gap_eV": 0.48, "onset_of_direct_absorption_at_10_per_μm_eV": 1.76, "direct_absorption_at_589_nm_per_μm": 30, "efficiency_of_an_ideal_solar_cell_0.5_μm_thick_by_direct_absorption_percent": 20.1}, "structure": {"cell": {"a": 6.115, "b": 9.906, "c": 7.754}, "sites": [["K", "4d", 0, 0.1751, 0], ["Na", "4e", 0.5, 0.1702, 0.3344], ["Au", "4c", 0.2525, 0, 0.6562], ["Sb", "2a", 0, 0, 0.3773], ["Sb", "2b", 0.5, 0, 0.9398]], "relaxed_in": "r²SCAN+rVV10", "starting_structure": "a calculated one from the Open Quantum Materials Database"}, "ground_state": {"method": "r²SCAN+rVV10", "program": "dft", "energy_above_hull_meV_per_atom": 37, "magnetic_order": "none"}, "notes_on_the_results": {"notes": ["Every transition is moved up by 0.20 eV, which makes the least direct gap 1.12 eV, as in HSE06. The band gap in HSE06 is 0.91 eV, and without phonons nothing is absorbed between the two.", "The transition across r²SCAN+rVV10's least direct gap, at the zone-boundary point k = (0, 1, 0), is weak: its Kane energy 2|p|²/m is 0.50 eV, as a mean over polarisations (0.00 along a, 1.5 along b and 0.00 along c). The first transition at that point whose mean Kane energy is 1 eV or more lies 0.63 eV higher.", "Some polarisation reaches 1 per μm at 1.17 eV, and at 1.61 eV all of them do, a spread of 0.44 eV. By axis, it is first reached at 1.47 eV along a, 1.17 eV along b and 1.61 eV along c.", "Up to 8 eV, the mean ε₂, smoothed by 0.1 eV, has a peak of 15 at 2.7 eV.", "Light of 589 nm lies above the direct gap, so the index there is the real part of a complex one, which we haven't tested and which can change fast with the wavelength. The mean index doesn't rise from 656 nm to 486, where it is 4.41 and 3.81, so it has no Abbe number.", "Sunlight (AM1.5G) offers 52.1 mA/cm² above the band gap of 0.91 eV, of which a film 500 nm thick on a mirror, with no reflection at its front, absorbs 35.6 by direct transitions. With only the radiative loss of a perfect absorber with that gap, a film's efficiency would be 20.1%.", "Spin–orbit coupling, which is left out, narrows the least direct gap by 0.08 eV, and may move the onsets by as much.", "The onsets share the error of HSE06's gap. In our tests on 27 semiconductors to which it gave under 1 eV, HSE06 missed the measured gap by 0.2 eV on average."]}, "run_times": {"this_property": ["HSE06 single point with band energies (8 atoms, 105 k-points, bands at 6 k-points): 36 s on 16 vCPUs (Intel Xeon).", "r²SCAN+rVV10 single point with independent-particle optics (8 atoms, 144 k-points, 72-point k-mesh for the optics, 94 bands, k·p interpolation between the k-points): 1.8 min on 4 vCPUs (Intel Xeon).", "r²SCAN+rVV10 single point with independent-particle optics (8 atoms, 144 k-points, 1 k-point for the optics, 14 empty bands): 64 s on 4 vCPUs (Intel Xeon).", "Together these used 21 vCPU-minutes."]}}